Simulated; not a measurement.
{"formula": "CsBiCuTe3", "space_group": "P2_1/m", "property": "relaxed structure and formation energy", "method": {"name": "r²SCAN+rVV10", "program": "dft"}, "notes": ["The values with spin–orbit coupling rest on a further run, with no atom moved. All the others leave it out. In our tests on four compounds of Pb, formation energies lay 0.12 eV per atom below measured enthalpies on average without the coupling, and 0.03 below with it.", "The hull is built from a list of measured and predicted phases of these elements, in the same method. Most of those were relaxed by a learned potential and then loosely by DFT, which in a few left the potential's cell as it was.", "In our tests the cohesive energies of 22 transition metals missed by 0.4 eV per atom on average, and a compound carries its elements' errors in proportion.", "Without spin–orbit coupling, which lowers free atoms of Tl, Pb, Bi and Po, the cohesive energy is too high.", "The states at the Fermi level are averaged over about 0.1 eV.", "A label such as Te1 counts that element's sites, in the structure's order.", "The formation energy is relative to bcc Cs, rhombohedral Bi, fcc Cu and trigonal Te.", "Our list of phases has no other structure of this formula, so none was compared."], "structure": {"cell": {"a": 10.432, "b": 4.316, "c": 10.66, "beta": 113.71}, "sites": [["Cs", "2e", 0.2374, 0.25, 0.2142], ["Bi", "2e", 0.138, 0.25, 0.6745], ["Cu", "2e", 0.5743, 0.25, 0.0705], ["Te", "2e", 0.4683, 0.25, 0.8088], ["Te", "2e", 0.8197, 0.25, 0.5174], ["Te", "2e", 0.8402, 0.25, 0.1095]], "relaxed_in": "r²SCAN+rVV10", "before_relaxation": {"source": "a calculated one from the Alexandria database", "space_group": "P2_1/m", "cell": {"a": 10.723, "b": 4.417, "c": 10.818, "beta": 114.48}, "sites": [["Cs", "2e", 0.232, 0.25, 0.2132], ["Bi", "2e", 0.1442, 0.25, 0.6745], ["Cu", "2e", 0.574, 0.25, 0.0755], ["Te", "2e", 0.4763, 0.25, 0.8135], ["Te", "2e", 0.8302, 0.25, 0.5218], ["Te", "2e", 0.8332, 0.25, 0.1111]]}}, "values": {"formation_energy_eV_per_atom": -0.473, "energy_above_hull_meV_per_atom": 59, "cohesive_energy_eV_per_atom": 2.97, "band_gap_eV": 0.0, "states_at_fermi_level_per_eV_per_atom": 0.48, "unenhanced_sommerfeld_coefficient_mJ_per_K2_per_mol_of_atoms": 1.12, "density_g_per_cm3": 5.96, "volume_Å3_per_atom": 36.62, "magnetic_order": "none", "formation_energy_with_spin_orbit_eV_per_atom": -0.436, "band_gap_with_spin_orbit_eV": 0.0, "states_at_fermi_level_with_spin_orbit_per_eV_per_atom": 0.47, "dimensions_of_bonding": 3, "is_polar": false, "nearest_neighbours_Å": {"Cu–Te": 2.55, "Bi–Te": 3.06, "Cs–Te": 3.82}, "neighbours": {"Cs": "7 Te at 3.82 to 3.87 Å", "Bi": "6 Te at 3.06 to 3.16 Å [BiTe₆ octahedron, angles 83 to 98°]", "Cu": "4 Te (1 at 2.55, 1 at 2.63 and 2 at 2.64 Å) and 2 Cu at 2.73 Å [CuTe₄ tetrahedron, angles 98 to 117°]", "Te1": "3 Cu (1 at 2.55 and 2 at 2.64 Å), 1 Bi at 3.16 Å and 2 Cs at 3.84 Å", "Te2": "3 Bi (1 at 3.06 and 2 at 3.12 Å) and 2 Cs at 3.82 Å", "Te3": "1 Cu at 2.63 Å, 2 Bi at 3.10 Å and 3 Cs (1 at 3.83 and 2 at 3.87 Å)"}, "shortest_distances_of_other_pairs_Å": {"Bi–Cu": 3.81}, "lowest_mixture_of_other_formulas": [{"formula": "Cs2Bi4Te7", "space_group": "P2_1/m", "share_of_atoms": 0.451, "formation_energy_eV_per_atom": -0.571, "structure_is_by_analogy": true}, {"formula": "CsCu3Te3", "space_group": "Pm-3n", "share_of_atoms": 0.389, "formation_energy_eV_per_atom": -0.407, "structure_is_from": "Alexandria"}, {"formula": "CsBiTe2", "space_group": "R-3m", "share_of_atoms": 0.111, "formation_energy_eV_per_atom": -0.742, "structure_is_by_analogy": true}, {"formula": "Cs2Te5", "space_group": "Cmcm", "share_of_atoms": 0.049, "formation_energy_eV_per_atom": -0.686, "structure_is_from": "the Materials Project"}], "energy_above_that_mixture_meV_per_atom": 59}, "notes_on_the_results": {"notes": ["DFT reaches this structure both by itself and after a learned potential has taken the relaxation's first steps. No distortion of lower symmetry was looked for, except any that an order of spins or orbitals brings, so the crystal may be unstable against one.", "Through its 6 Te, Bi shares edges with 4 Bi and 2 Cu, and a corner with 1 Cu. Through its 4 Te, Cu shares edges with 2 Bi and 2 Cu, and corners with 1 Bi and 2 Cu (Cu–Te–Cu 110°). That count leaves out Cs.", "No lower state came from starting with parallel or opposed spins."], "on_the_method": {"known_error": "On compounds with a large volume per atom in our tests, it missed measured formation enthalpies by 0.06 eV per atom and volumes by 1.7% on average. Its competing phases and elements may have used any of our builds. Put on one zero, their energies agreed within 0.13 meV per atom in nine of ten, but about one magnetic run in fifty ended in another state."}}, "run_times": {"relaxation_and_ground_state": ["The learned potential PET-MAD, first guess at the structure, which DFT may not use (12 atoms): 15 s on 4 vCPUs (Intel Xeon).", "r²SCAN+rVV10 single point, 2 runs (12 atoms, 24 k-points, spin-polarised): 39 to 54 s each on 4 vCPUs (Intel Xeon).", "r²SCAN+rVV10 single point, 8 runs (light settings): from 17 s to 34 s (both of those: 12 atoms, 72 k-points, spin-polarised) on 16 vCPUs (Intel Xeon), summing to 3.1 min.", "r²SCAN+rVV10 relaxation, 3 runs (12 atoms): from 16 s (36 k-points, 7 steps) to 65 s (84 k-points, 9 steps) on 16 vCPUs (Intel Xeon), summing to 2.1 min.", "r²SCAN+rVV10 single point with band energies (12 atoms, 120 k-points, bands at 167 k-points): 31 s on 16 vCPUs (Intel Xeon).", "r²SCAN+rVV10 single point with density of states (12 atoms, 48 k-points, 384-point k-mesh for the density of states): 22 s on 16 vCPUs (Intel Xeon).", "r²SCAN+rVV10+SOC single point with density of states (12 atoms, 48 k-points, 384-point k-mesh for the density of states): 66 s on 16 vCPUs (Intel Xeon).", "Together these used 2.0 vCPU-hours."]}}